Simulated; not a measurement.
{"formula": "YZrSi2", "space_group": "Pmc2_1", "property": "plasma frequency and Fermi velocity", "method": {"name": "r²SCAN", "program": "The DFT code and BoltzTraP2 26.3.1", "known_error": "In our tests on 28 metals, its plasma frequencies missed the measured ones by 13% in the median and were mostly too high, most of all in the magnets Fe and FeSn, at 1.7 and 2.6 times the measured."}, "notes": ["BoltzTraP2 interpolated the bands from 240 irreducible k-points. The sums over the Fermi surface are at 300 K, without spin–orbit coupling. The plasma frequency is Drude's, unscreened. All electrons are taken to have one mean free path λ, which isn't calculated. Correlations that make electrons heavier are left out."], "values": {"plasma_frequency_eV": 3.06, "rms_fermi_velocity_1e5_m_per_s": 4.2, "resistivity_times_mean_free_path_1e-16_ohm_m2": 23.0, "lowest_plasma_frequency_eV": 2.27, "highest_plasma_frequency_eV": 4.18, "resistivity_times_mean_free_path_along_best_axis_1e-16_ohm_m2": 12.2, "resistivity_times_mean_free_path_along_worst_axis_1e-16_ohm_m2": 42.1}, "structure": {"cell": {"a": 3.783, "b": 5.532, "c": 7.47}, "sites": [["Y", "2a", 0, 0.1285, 0], ["Zr", "2b", 0.5, 0.373, 0.3577], ["Si", "2a", 0, 0.3901, 0.6373], ["Si", "2b", 0.5, 0.1283, 0.7141]], "relaxed_in": "r²SCAN", "starting_structure": "a calculated one from the Alexandria database"}, "ground_state": {"method": "r²SCAN", "program": "dft", "energy_above_hull_meV_per_atom": 70, "magnetic_order": "none"}, "notes_on_the_results": {"notes": ["The plasma frequency is 4.18 eV along a, 2.33 along b and 2.27 along c, with a root mean square of 3.06. On their own k-mesh, these sums have 0.40 states per eV and atom at the Fermi level.", "The resistivity times λ is 12.2 × 10⁻¹⁶ Ω m² along a, 41.0 along b and 42.1 along c, with a harmonic mean of 23.0."]}, "run_times": {"this_property": ["r²SCAN single point with band energies (8 atoms, 280 k-points, bands at 96 k-points): 32 s on 4 vCPUs (Intel Xeon).", "r²SCAN single point with band energies, 2 runs (8 atoms, 280 k-points): 10 s (bands at 320 k-points) and 13 s (bands at 240 k-points) on 16 vCPUs.", "BoltzTraP2, band interpolation and Boltzmann transport, 2 runs (8 atoms, 5 bands): 5 s (96 irreducible k-points) and 5 s (240 irreducible k-points) on 4 vCPUs (AMD EPYC).", "Together these used 8.9 vCPU-minutes."]}}